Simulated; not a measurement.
{"formula": "RbAm(NH2)3", "space_group": "C2/c", "property": "Bader charges", "method": {"name": "r²SCAN, with Bader's analysis of the density", "program": "our DFT code", "known_error": "In our tests on over 100 crystals, our DFT code's and VASP's mean charges of an element differed by 0.01 e in the median, and by about 0.3 e at most, in perchlorates, where our DFT code's match a calculation with all the electrons."}, "notes": ["A Bader charge is not an oxidation state: in a salt it's usually smaller, and in an alloy it also counts how the atoms share the space.", "Our own script averages the atoms' charges, and gives any maximum of the density on a bond between two like atoms of a non-metal or metalloid to those atoms.", "Electrons between the atoms, as in an electride, count as an atom's unless the density has a maximum there.", "The values leave out spin–orbit coupling.", "The remaining notes are on the crystal's structure and ground state.", "Nearly all the compounds of Am from which the hull is built are copies of like elements' compounds, so a missing competing phase is likelier than usual.", "A partly filled 5f shell has several states in r²SCAN, and a calculation can end in one that is up to 0.1 eV per atom above the lowest, with another gap and another ranking of the magnetic orders. In our tests, r²SCAN's volumes for metals with moments on americium ran from 4 to 15% too large. In our tests against measurement, r²SCAN bound trivalent americium too weakly, by about 0.8 eV for each Am atom, and tetravalent by 0.4. So it can make americium divalent where it really isn't.", "The ground state's moments on americium are the spins alone, without the orbital moments that spin–orbit coupling brings. In trivalent americium, the usual kind, the orbital moment cancels the spin, so americium may really have no moment.", "DFT can miss strong correlation in the 5f bands of americium, so the real states at the Fermi level may be quite different.", "Without a U, r²SCAN can turn an insulating salt or complex with moments into a metal.", "r²SCAN can give a metal moments that are too large, or that the real one lacks, and can choose the wrong order."], "caution": "The crystal's structure or ground state is in some doubt; see the notes after the results.", "values": {"mean_charges_e": {"Rb": 0.81, "Am": 1.62, "N": -1.38, "H": 0.29}, "mean_basin_volumes_Å3": {"Rb": 28.7, "Am": 22.7, "N": 19.2, "H": 5.6}}, "structure": {"cell": {"a": 7.171, "b": 12.107, "c": 7.038, "beta": 110.93}, "sites": [["Rb", "4e", 0, 0.292, 0.25], ["Am", "4a", 0, 0, 0], ["N", "4e", 0, 0.8398, 0.25], ["N", "8f", 0.2536, 0.0792, 0.3495], ["H", "8f", 0.1099, 0.2133, 0.8336], ["H", "8f", 0.1439, 0.4836, 0.6088], ["H", "8f", 0.1647, 0.3593, 0.683]], "relaxed_in": "r²SCAN", "starting_structure": "a guess, made by putting other elements into another crystal's structure, with its cell estimated from like compounds, by learned potentials and a fit to DFT's volumes"}, "ground_state": {"method": "r²SCAN", "program": "our DFT code", "energy_above_hull_meV_per_atom": 40, "magnetic_order": "antiferromagnetic", "kind_of_order_is_decided_in_this_method": false}, "notes_on_the_results": {"notes": ["The remaining notes are on the crystal's structure and ground state.", "The magnetic order is undecided, since the lowest states are too close to rank with confidence.", "Spin–orbit coupling takes the ground state's density of states at the Fermi level from 0.09 to 0.23 per eV per atom."]}, "run_times": {"this_property": ["Our DFT code, r²SCAN single point with Bader charges (44 atoms, 144 k-points, spin-polarised): 3.8 min on 16 vCPUs (Intel Xeon)."]}}